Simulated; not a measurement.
{"formula": "MnPd3", "space_group": "I4/mmm", "property": "electric field gradients and quadrupole couplings", "method": {"name": "r²SCAN", "program": "dft", "known_error": "In our tests on 74 crystals, none a known magnet or with a U, 83 quadrupole couplings lay typically 10% from the measured ones, but small ones can be far off, and in four salts with nearly degenerate d orbitals Fe's Mössbauer splittings were mostly 1.6 to 3 times too large."}, "notes": ["The gradients are for atoms at rest. Vzz is the tensor's principal value of largest size. A coupling is the size of eQVzz/h, for the isotope's tabulated quadrupole moment Q (Stone, IAEA, INDC(NDS)-0833, 2021). A site's number counts its element's sites in the structure's order.", "The gradients are those of the magnetic state, whose order, uneven filling of the orbitals or slight distortion can give a site a gradient or an asymmetry that the structure's symmetry forbids. Where it makes a site's atoms differ, the largest is given. An NQR line leaves out the hyperfine field of that order, which would split it.", "The remaining notes are on the crystal's structure and ground state.", "r²SCAN can give a metal moments that are too large, or that the real one lacks, and can choose the wrong order."], "caution": "Some of these results are doubtful; see the notes after them.", "structure": {"cell": {"a": 3.897, "c": 15.656}, "sites": [["Mn", "4e", 0, 0, 0.1243], ["Pd", "4c", 0, 0.5, 0], ["Pd", "4d", 0, 0.5, 0.25], ["Pd", "4e", 0, 0, 0.3749]], "relaxed_in": "r²SCAN", "starting_structure": "a measured one from the Crystallography Open Database"}, "values": {"sites": {"Mn": {"Vzz_1e21_V_per_m2": -0.03}, "Pd1": {"Vzz_1e21_V_per_m2": null}, "Pd2": {"Vzz_1e21_V_per_m2": null}, "Pd3": {"Vzz_1e21_V_per_m2": null}}}, "ground_state": {"method": "r²SCAN", "program": "dft", "energy_above_hull_meV_per_atom": 0, "magnetic_order": "antiferromagnetic"}, "notes_on_the_results": {"notes": ["In 10²¹ V/m², Vzz comes out as −2.57 (asymmetry 0.11) at Pd1, +1.11 (asymmetry 0.00) at Pd2 and −2.88 (asymmetry 0.00) at Pd3. That isn't given as a value, since it's what is left of large parts that cancel, on which our codes have disagreed.", "By Löwdin's projections, Mn's d orbitals hold 5.41 electrons, and dxy + dx²−y² − (dxz + dyz)/2 − dz² is 0.00, with z along the axis of Vzz. These counts move charge from anions to cations, so they compare only between sites with like neighbours, and to about 0.03 electron. A positive imbalance makes Vzz more positive, but uneven p orbitals, which aren't counted, often outweigh it.", "At Mn the asymmetry comes out as 0.00, with Vzz along c, and 55Mn's coupling and highest NQR line as 0.237 and 0.071 MHz. Only Vzz is given as a value, and it shows only that the gradient is near zero, since in a metal so small a one may be mostly the k-mesh's noise."]}, "run_times": {"this_property": ["r²SCAN single point with electric field gradients, 2 runs (16 atoms, spin-polarised): 28 s (392 k-points) and 33 s (768 k-points) on 16 vCPUs.", "r²SCAN single point (16 atoms, 392 k-points, spin-polarised): 46 s on 16 vCPUs (AMD EPYC).", "Together these used 29 vCPU-minutes."]}}